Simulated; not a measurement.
{"formula": "MgC2", "space_group": "P4_2/mnm", "property": "core-level shift in X-ray photoemission", "of": {"line": "C 1s", "reference": "graphite, in space group 194"}, "method": {"name": "r²SCAN without spin–orbit coupling, with a core electron taken out of one atom in a supercell of 48 atoms, and the valence electrons relaxed (ΔSCF). Our own script subtracts the reference crystal's result", "program": "VASP 6.6.1, with our DFT code and pydefect 0.10.1 for a charged supercell's images", "known_error": "In our tests on 31 lines of mostly covalent crystals with a gap and no oxygen or halogen, it missed the measured shifts by 0.3 eV on average, usually too high, and by about 0.9 in diamond, AlN and ZnS, while in ionic oxides most shifts were about 1 eV too high."}, "notes": ["The hole leaves the supercell charged. The screening part includes a correction of +0.63 eV for its periodic images, with the electrons' permittivity of 3.5 to 4.1 that our DFT code gives in r²SCAN.", "Counted from the valence band's top, as the known error's measurements of such crystals are too, a shift tells as much of that top as of the atom's charge. Counted from the Fermi level, as most spectra are, the line would lie higher by up to that top's real distance from the conduction band. The top is r²SCAN's, whose error differs between kinds of state, so a small shift between two crystals with unlike tops may be the functional's.", "A positive shift is a higher binding energy than the reference's. The initial-state part is from the level's depth in the ground state, and the screening part is positive where the hole is screened less well than in the reference. Satellites, vibrations and surfaces are left out.", "The level's depth is from the crystal's own cell, and the screening part from two runs of the supercell with the same settings, with the hole and without. There the hole's atom is a species of its own, and the others may have softer PAW files.", "The reference was calculated at its measured structure.", "The remaining notes are on the crystal's structure and ground state.", "The gap in r²SCAN is typically 20 to 30% too narrow, by our tests."], "values": {"binding_energy_from_the_valence_band_top_eV": 281.26, "binding_energy_shift_eV": -3.14, "initial_state_part_eV": -3.71, "screening_part_eV": 0.57, "counted_from": "the valence band's top", "reference_counted_from": "the Fermi level"}, "structure": {"cell": {"a": 3.936, "c": 4.935}, "sites": [["Mg", "2a", 0, 0, 0], ["C", "4f", 0.3882, 0.3882, 0]], "relaxed_in": "r²SCAN", "starting_structure": "a calculated one from the Materials Project"}, "ground_state": {"method": "r²SCAN", "program": "our DFT code", "energy_above_hull_meV_per_atom": 310, "magnetic_order": "none"}, "run_times": {"this_property": ["Our DFT code, r²SCAN DFPT permittivity and Born charges with their ground state (6 atoms, 256 k-points, further k-points of its own for the field's response): 10 s on 4 vCPUs (AMD EPYC).", "pydefect, image-charge correction: 2 s on 4 vCPUs (AMD EPYC).", "Its runs, timed or not, include those on its reference."]}}